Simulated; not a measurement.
{"formula": "Sr10Nb5O14N5", "space_group": "C2/m", "property": "relaxed structure and formation energy", "method": {"name": "r²SCAN", "program": "dft", "known_error": "On oxides and halides in our tests, it missed measured formation enthalpies by 0.07 eV per atom and volumes by 1% on average. Its competing phases and elements may have used any of our builds. Put on one zero, their energies agreed within 0.13 meV per atom in nine of ten, but about one magnetic run in fifty ended in another state."}, "notes": ["The hull is built from a list of measured and predicted phases of these elements, in the same method. Most of those were relaxed by a learned potential and then loosely by DFT, which in a few left the potential's cell as it was.", "In our tests the cohesive energies of 22 transition metals missed by 0.4 eV per atom on average, and a compound carries its elements' errors in proportion.", "The states at the Fermi level are averaged over about 0.1 eV.", "A label such as Sr1 counts that element's sites, in the structure's order.", "The formation energy is relative to fcc Sr (ferromagnetic in r²SCAN, unlike the real metal; the moments lower that metal by about 8 meV per Sr atom), bcc Nb, O₂ molecules and N₂ molecules.", "Our list of phases has no other structure of this formula, so none was compared.", "The relaxed crystal is itself among the listed phases, one from the Materials Project.", "Without a U, r²SCAN can turn an insulating oxide or halide with moments into a metal.", "r²SCAN can give a metal moments that are too large, or that the real one lacks, and can choose the wrong order."], "values": {"formation_energy_eV_per_atom": -2.55, "energy_above_hull_meV_per_atom": 100, "cohesive_energy_eV_per_atom": 5.9, "band_gap_eV": 0.0, "states_at_fermi_level_per_eV_per_atom": 0.06, "unenhanced_sommerfeld_coefficient_mJ_per_K2_per_mol_of_atoms": 0.13, "density_g_per_cm3": 5.28, "volume_Å3_per_atom": 15.11, "magnetic_order": "ferromagnetic", "kind_of_order_is_decided_in_this_method": true, "net_moment_μB_per_formula_unit": 1.0, "dimensions_of_bonding": 3, "is_polar": false, "nearest_neighbours_Å": {"Nb–O": 1.95, "Nb–N": 2.0, "Sr–O": 2.45}, "neighbours": {"Sr1 and Sr2": "7 O at 2.46 to 3.00 Å and 2 N at 2.69 to 2.79 Å", "Sr3": "6 O at 2.45 to 2.90 Å and 2 N at 2.65 and 2.66 Å", "Nb1 and Nb2": "4 O at 1.99 to 2.05 Å and 2 N at 2.03 to 2.06 Å [NbO₄N₂ octahedron]", "Nb3": "3 O (1 at 1.95 and 2 at 2.03 Å) and 2 N at 2.00 and 2.02 Å [NbO₃N₂ square pyramid]", "O1 and O5": "1 Nb at 2.03 to 2.05 Å and 5 Sr (1 at 2.45 to 2.46 and 4 at 2.79 to 2.90 Å)", "O2 and O3": "2 Nb at 1.95 to 2.05 Å (175 to 177° apart) and 4 Sr at 2.67 to 2.80 Å", "O4": "1 Nb at 2.03 Å and 5 Sr at 2.49 to 3.00 Å", "N1, N2 and N3": "2 Nb at 2.00 to 2.06 Å (174 to 180° apart) and 4 Sr at 2.65 to 2.79 Å"}, "shortest_distances_of_other_pairs_Å": {"Sr–Nb": 3.35, "Sr–Sr": 3.63, "Nb–Nb": 3.98}, "lowest_mixture_of_other_formulas": [{"formula": "Sr2NbO3N", "space_group": "Cmcm", "share_of_atoms": 0.824, "formation_energy_eV_per_atom": -2.696, "structure_is_from": "OQMD"}, {"formula": "SrO", "space_group": "Fm-3m", "share_of_atoms": 0.118, "formation_energy_eV_per_atom": -2.976, "structure_is_from": "the Materials Project"}, {"formula": "NbN", "space_group": "P-62m", "share_of_atoms": 0.059, "formation_energy_eV_per_atom": -1.338, "structure_is_by_analogy": true}], "energy_above_that_mixture_meV_per_atom": 100}, "structure": {"cell": {"a": 12.655, "b": 12.664, "c": 8.964, "beta": 134.35}, "sites": [["Sr", "4g", 0, 0.3566, 0], ["Sr", "8j", 0.0988, 0.144, 0.4015], ["Sr", "8j", 0.2031, 0.353, 0.8015], ["Nb", "2a", 0, 0, 0], ["Nb", "4i", 0.1987, 0, 0.8007], ["Nb", "4i", 0.4003, 0, 0.6019], ["O", "4g", 0, 0.1622, 0], ["O", "4i", 0.0918, 0, 0.8885], ["O", "4i", 0.3065, 0, 0.7053], ["O", "8j", 0.0918, 0.3401, 0.4099], ["O", "8j", 0.2047, 0.1598, 0.7978], ["N", "2c", 0, 0, 0.5], ["N", "4i", 0.2063, 0, 0.2983], ["N", "4i", 0.3965, 0, 0.1095]], "relaxed_in": "r²SCAN", "before_relaxation": {"source": "a calculated one from the Materials Project", "space_group": "C2/m", "cell": {"a": 12.844, "b": 12.742, "c": 9.101, "beta": 134.6}, "sites": [["Sr", "4g", 0, 0.3565, 0], ["Sr", "8j", 0.0985, 0.1442, 0.3996], ["Sr", "8j", 0.204, 0.354, 0.8047], ["Nb", "2a", 0, 0, 0], ["Nb", "4i", 0.1978, 0, 0.8003], ["Nb", "4i", 0.3988, 0, 0.6031], ["O", "4g", 0, 0.1636, 0], ["O", "4i", 0.0915, 0, 0.8891], ["O", "4i", 0.3052, 0, 0.7062], ["O", "8j", 0.0954, 0.3389, 0.4069], ["O", "8j", 0.2017, 0.1613, 0.8002], ["N", "2c", 0, 0, 0.5], ["N", "4i", 0.2066, 0, 0.2977], ["N", "4i", 0.3968, 0, 0.1094]]}}, "notes_on_the_results": {"notes": ["DFT reaches this structure both by itself and after a learned potential has taken the relaxation's first steps. No distortion of lower symmetry was looked for, except any that an order of spins or orbitals brings, so the crystal may be unstable against one.", "Through their 7 O and 2 N, Sr1 and Sr2 each share faces with 5 Sr and 4 Nb, edges with 4 Sr, and corners with 8 Sr and 1 Nb. Through its 6 O and 2 N, Sr3 shares faces with 4 Sr and 2 Nb, edges with 5 Sr and 2 Nb, and corners with 7 Sr and 1 Nb. Through their 4 O and 2 N, Nb1 and Nb2 each share faces with 8 Sr, and corners with 2 Sr and 4 Nb (Nb–O/N–Nb 174 to 180°). Through its 3 O and 2 N, Nb3 shares faces with 4 Sr, edges with 4 Sr, and corners with 2 Sr and 3 Nb (Nb–O/N–Nb 174 to 177°).", "Its Fermi level lies about 1.0 eV above a gap of about 0.6 eV, with 2 electrons between them for every 34 atoms."]}, "run_times": {"relaxation_and_ground_state": ["The learned potential PET-MAD, first guess at the structure, which DFT may not use (34 atoms): 16 s on 4 vCPUs (Intel Xeon).", "r²SCAN single point, 13 runs: from 12 s (34 atoms, 4×4×4 k-mesh, light settings) to 66 s (34 atoms, 192 k-points, spin-polarised) on 16 vCPUs (AMD EPYC), summing to 5.8 min.", "r²SCAN relaxation, 4 runs (34 atoms): from 21 s (3×3×3 k-mesh, spin-polarised, 6 steps) to 80 s (75 k-points, spin-polarised, 9 steps) on 16 vCPUs (AMD EPYC), summing to 3.4 min.", "r²SCAN single point with band energies (34 atoms, 192 k-points, bands at 146 k-points, spin-polarised): 2.4 min on 16 vCPUs (AMD EPYC).", "Together these used 3.1 vCPU-hours."]}}